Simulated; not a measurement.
{"material": "amorphous SiO₂/largely crystalline HfO₂ with an oxide layer of 75% Ti and 25% W", "family": "dipole layers between amorphous silica and largely crystalline hafnia", "design": {"dopant": "W", "codopant": "Ti", "share": 75}, "added_cations_1e14_per_cm2": {"Ti": 5.44, "W": 1.81}, "method": "Learned potentials made this structure. NEP89 quenched the two films, and PET-MAD relaxed them, and then, with every mass set to 25 u, melted the middle of the stack at 5000 K, held it at 3200 K for 4.5 ps, cooled it to 1400 K in 9 ps and then to 100 K, and relaxed it. r²SCAN at 500 eV (PAW, Γ point, dipole correction) then relaxed it for up to 12 steps, towards 0.12 eV/Å. Atoms tagged 0 stayed where the potentials put them, and those tagged 2 moved as one body. The undoped stacks' and crystalline oxides' values were calculated beforehand in the DFT code, with the same PAW files. A threshold shift is the vacuum step of a blank, which is the same stack with a layer of HfO₂, less this stack's.", "check_against_measurements": "This method missed its check: for six elements, differences between mean shifts were 0.32 V off, where 0.25 was allowed and predicting no change gives 0.44. That supports a large change's direction, and not its size. The other quantities are unchecked. Measured with Ti alone, in other stacks: about +0.25 V for 1 nm of its oxide (Maeng et al., Applied Physics Letters 96, 082905, 2010). No measured shift was compared for W.", "limits": "There is no silicon channel, gate metal or fixed charge, and the layer was put at the interface by hand. The potentials have no explicit long-range electrostatics. PET-MAD's energies favour large dipoles more than r²SCAN's do, so it probably exaggerates differences between layers. The slab's free faces can set its gap. The melt's height is fixed by an assumed volume for each oxide, which the added thickness mostly repeats.", "note": "This is one small glass. Its step scatters from glass to glass by 0.6 to 1.2 V, depending on the layer, so only the mean of many is a prediction. A state's shares are as the DFT code divides it among the atoms, and another division would give other shares.", "zero_of_the_shifts": "The blank only adds HfO₂ to HfO₂, which should shift nothing, yet its vacuum step lies 0.26 ± 0.05 V from that of the stack with no layer, for an unknown cause. So the zero of these shifts is unsure by about that much, and those from the blank were mostly more negative than the measured ones. This layer's mean shift is negative from the blank and positive from the stack with no layer, so the calculation doesn't show which way it moves a threshold.", "threshold_shift_of_all_cells_V": {"mean": -0.244, "standard_error": 0.078, "cells": 125, "mean_from_the_stack_with_no_layer": 0.011}, "r2SCAN": {"vacuum_step_hafnia_less_silica_eV": -0.98, "slab_gap_eV": 3.002, "highest_filled_state_shares": {"O": 0.95, "Si": 0.0, "Hf": 0.04, "W": 0.0, "Ti": 0.01}, "lowest_empty_state_shares": {"O": 0.3, "Si": 0.01, "Hf": 0.04, "W": 0.33, "Ti": 0.33}, "threshold_shift_V": -0.643, "largest_force_left_eV_per_angstrom": 0.117, "dopants": {"Ti": {"effective_coordination_number": 4.61, "oxygen_bond_angstrom": 1.889, "share_of_its_oxygens_on_Si": 0.33, "share_of_its_oxygens_on_Hf": 0.62}, "W": {"effective_coordination_number": 4.42, "oxygen_bond_angstrom": 1.82, "share_of_its_oxygens_on_Si": 0.3, "share_of_its_oxygens_on_Hf": 0.6}}, "Si_O_Si_bridges": 42, "oxygens_on_one_Si": 12, "O_O_bonds": 0}, "structure_from_the_learned_potentials": {"cell_angstrom": [10.5, 10.5, 29.0], "elements": "O Si O Si O O O Si Si Si Si O O O O O O O Si O O O O O O O O Si Si O O O Si Si Si Si O O O O O Si O Si Si O O Si O O O Si Si Si O O Si O O O O O O O O O O Si Si O O Si O O O O Hf O Hf O Hf O O O O O O O Hf O O O O Hf O Hf Hf Hf Hf Hf O O O O O O O O Hf Hf O O O O O O O O Hf Hf O O Hf O Hf O O Hf O Hf O Hf O O Hf O Hf O Hf Hf O Hf O O O O O O W O O Ti O W O O O Ti O O O O Ti O O Ti Ti O O Ti", "tags": "11100011011101111000110011011101001011001111000111100000000100000100000112211211111112122112122122112222121111211122211212222222211211212212112211111111111111111111111111", "positions_angstrom": [[8.774, 0.231, 17.529], [3.056, 2.392, 12.008], [6.466, 2.295, 10.142], [8.991, 2.382, 6.339], [5.299, 9.043, 7.238], [9.316, 6.219, 5.253], [2.097, 1.279, 12.685], [9.428, 2.235, 11.196], [4.609, 7.704, 7.821], [1.321, 4.365, 11.018], [5.613, 5.697, 13.123], [1.895, 10.349, 10.473], [9.418, 9.768, 7.6], [9.973, 1.077, 12.139], [6.91, 5.672, 9.706], [3.216, 9.435, 12.654], [4.271, 5.127, 9.631], [3.86, 3.095, 8.126], [1.38, 1.75, 6.698], [6.755, 5.609, 5.245], [1.094, 5.968, 11.289], [4.889, 7.594, 9.415], [10.026, 8.776, 5.252], [5.055, 3.831, 5.986], [6.174, 4.255, 12.668], [8.87, 1.446, 9.879], [8.08, 2.36, 7.693], [4.16, 9.481, 13.972], [10.307, 6.792, 10.764], [9.465, 7.026, 12.147], [10.437, 7.407, 7.451], [4.704, 5.584, 14.406], [5.292, 5.45, 5.919], [2.692, 6.386, 6.27], [2.657, 0.888, 9.429], [8.342, 5.941, 8.879], [5.214, 6.417, 11.718], [9.584, 5.654, 9.836], [0.071, 2.704, 6.611], [8.96, 0.892, 5.634], [1.827, 4.221, 9.515], [1.935, 10.257, 12.121], [0.071, 3.351, 11.039], [9.787, 10.377, 13.167], [9.948, 10.167, 6.102], [8.339, 5.241, 7.438], [8.464, 3.611, 5.42], [7.469, 1.609, 9.028], [6.641, 1.42, 13.583], [0.649, 9.543, 12.857], [4.533, 2.292, 12.639], [4.161, 2.634, 6.604], [5.199, 0.071, 7.753], [8.218, 5.172, 5.819], [0.951, 0.298, 6.1], [2.693, 2.35, 5.932], [10.4, 7.28, 5.82], [2.547, 5.174, 7.363], [3.906, 0.121, 8.731], [10.382, 8.192, 9.911], [8.208, 7.57, 8.719], [5.4, 6.366, 7.286], [3.919, 6.022, 5.236], [6.625, 0.3, 8.461], [1.715, 1.569, 8.261], [3.205, 2.032, 10.434], [4.995, 1.237, 6.627], [9.597, 8.398, 8.45], [3.162, 4.442, 8.691], [3.12, 7.67, 7.164], [1.366, 6.71, 5.418], [5.399, 6.194, 10.113], [9.578, 0.575, 14.661], [1.937, 9.724, 23.76], [1.938, 6.226, 23.764], [5.095, 8.601, 17.893], [1.774, 2.675, 18.575], [1.935, 2.723, 23.76], [6.85, 9.69, 18.001], [3.057, 6.149, 19.479], [1.531, 9.794, 18.486], [0.412, 5.967, 16.384], [5.454, 2.694, 20.172], [2.697, 8.154, 17.88], [5.907, 2.963, 15.976], [4.342, 4.476, 21.751], [5.578, 6.274, 19.893], [9.592, 4.481, 21.75], [3.088, 7.974, 23.336], [2.944, 9.664, 19.958], [6.078, 1.153, 18.138], [9.595, 7.973, 21.751], [3.571, 3.195, 15.051], [3.084, 0.974, 23.333], [6.863, 0.976, 21.947], [1.416, 6.418, 18.054], [0.502, 9.724, 22.231], [5.753, 6.225, 22.235], [4.08, 8.042, 19.626], [9.256, 7.929, 19.631], [9.589, 0.98, 21.748], [1.617, 4.476, 21.946], [9.628, 9.728, 23.699], [9.626, 2.728, 23.7], [0.213, 6.209, 19.987], [9.63, 6.225, 23.706], [5.51, 9.762, 20.051], [4.195, 0.407, 14.771], [9.863, 4.347, 16.389], [4.297, 4.391, 19.615], [6.867, 4.477, 21.945], [8.533, 2.55, 16.544], [0.201, 2.75, 20.174], [3.335, 3.835, 17.842], [4.338, 0.975, 21.75], [7.189, 6.225, 23.764], [4.379, 9.726, 23.708], [0.34, 1.153, 18.339], [4.374, 0.998, 19.649], [8.334, 0.976, 23.332], [0.21, 9.784, 20.105], [4.379, 6.223, 23.704], [8.338, 7.975, 23.335], [1.622, 7.975, 21.945], [3.085, 4.473, 23.335], [7.186, 2.727, 23.762], [6.869, 7.974, 21.946], [5.749, 2.727, 22.234], [7.188, 9.724, 23.761], [9.456, 4.453, 19.642], [6.895, 9.865, 15.921], [5.75, 9.724, 22.235], [0.204, 8.088, 18.237], [8.172, 6.095, 19.919], [0.499, 2.726, 22.231], [5.9, 4.282, 18.166], [8.336, 4.476, 23.334], [1.613, 0.975, 21.944], [9.305, 0.952, 19.679], [0.501, 6.226, 22.235], [5.647, 6.36, 16.83], [4.52, 4.574, 16.263], [4.344, 7.981, 21.753], [4.376, 2.725, 23.703], [8.159, 9.753, 19.712], [6.963, 6.586, 13.616], [0.836, 10.235, 16.428], [9.142, 7.709, 14.981], [8.753, 6.57, 13.791], [8.246, 2.674, 19.245], [5.672, 9.206, 13.447], [7.008, 10.172, 14.168], [8.249, 2.974, 11.98], [10.06, 0.981, 16.408], [8.409, 9.56, 13.067], [2.409, 3.874, 12.111], [2.969, 2.777, 20.104], [4.834, 2.088, 14.606], [2.888, 0.956, 18.194], [0.482, 4.321, 18.231], [0.526, 2.577, 16.222], [7.71, 7.771, 18.147], [6.922, 6.079, 18.44], [3.736, 8.379, 15.059], [3.062, 6.06, 16.631], [6.999, 2.723, 17.627], [4.147, 7.525, 16.577], [8.4, 4.906, 17.725], [9.222, 4.975, 14.445], [6.488, 2.621, 12.011]]}, "structure_after_r2SCAN": {"cell_angstrom": [10.5, 10.5, 29.0], "elements": "O Si O Si O O O Si Si Si Si O O O O O O O Si O O O O O O O O Si Si O O O Si Si Si Si O O O O O Si O Si Si O O Si O O O Si Si Si O O Si O O O O O O O O O O Si Si O O Si O O O O Hf O Hf O Hf O O O O O O O Hf O O O O Hf O Hf Hf Hf Hf Hf O O O O O O O O Hf Hf O O O O O O O O Hf Hf O O Hf O Hf O O Hf O Hf O Hf O O Hf O Hf O Hf Hf O Hf O O O O O O W O O Ti O W O O O Ti O O O O Ti O O Ti Ti O O Ti", "tags": "11100011011101111000110011011101001011001111000111100000000100000100000112211211111112122112122122112222121111211122211212222222211211212212112211111111111111111111111111", "positions_angstrom": [[8.941, 0.152, 17.254], [3.119, 2.36, 12.003], [6.552, 2.313, 10.121], [8.991, 2.382, 6.339], [5.299, 9.043, 7.238], [9.316, 6.219, 5.253], [2.282, 1.156, 12.684], [9.526, 2.073, 11.132], [4.609, 7.704, 7.821], [1.304, 4.306, 11.007], [5.766, 5.61, 12.975], [1.921, 10.322, 10.409], [9.418, 9.768, 7.6], [10.268, 0.866, 11.868], [6.91, 5.663, 9.676], [3.362, 9.303, 12.409], [4.27, 5.134, 9.614], [3.86, 3.095, 8.126], [1.38, 1.75, 6.698], [6.755, 5.609, 5.245], [1.114, 5.919, 11.252], [4.893, 7.6, 9.407], [10.026, 8.776, 5.252], [5.055, 3.831, 5.986], [6.536, 4.323, 12.384], [8.912, 1.354, 9.804], [8.08, 2.36, 7.693], [4.354, 9.303, 13.688], [10.341, 6.758, 10.722], [9.47, 6.976, 12.08], [10.437, 7.407, 7.451], [4.827, 5.227, 14.169], [5.292, 5.45, 5.919], [2.692, 6.386, 6.27], [2.666, 0.891, 9.415], [8.342, 5.941, 8.879], [5.231, 6.402, 11.673], [9.607, 5.634, 9.791], [0.071, 2.704, 6.611], [8.96, 0.892, 5.634], [1.839, 4.167, 9.513], [2.058, 10.167, 12.038], [0.024, 3.325, 10.991], [9.934, 10.233, 12.951], [9.948, 10.167, 6.102], [8.339, 5.241, 7.438], [8.464, 3.611, 5.42], [7.503, 1.58, 9.004], [6.63, 1.323, 13.511], [0.818, 9.398, 12.804], [4.62, 2.395, 12.605], [4.161, 2.634, 6.604], [5.199, 0.071, 7.753], [8.218, 5.172, 5.819], [0.951, 0.298, 6.1], [2.693, 2.35, 5.932], [10.4, 7.28, 5.82], [2.547, 5.174, 7.363], [3.906, 0.121, 8.731], [10.41, 8.174, 9.892], [8.208, 7.57, 8.719], [5.4, 6.366, 7.286], [3.919, 6.022, 5.236], [6.625, 0.3, 8.461], [1.715, 1.569, 8.261], [3.244, 2.016, 10.426], [4.995, 1.237, 6.627], [9.597, 8.398, 8.45], [3.162, 4.442, 8.691], [3.12, 7.67, 7.164], [1.366, 6.71, 5.418], [5.408, 6.193, 10.077], [9.635, 0.492, 14.393], [2.168, 9.637, 23.454], [2.169, 6.139, 23.458], [5.305, 8.474, 17.621], [1.983, 2.589, 18.336], [2.167, 2.636, 23.454], [7.04, 9.576, 17.76], [3.273, 6.083, 19.19], [1.744, 9.712, 18.154], [0.612, 5.872, 16.06], [5.686, 2.608, 19.856], [2.896, 8.077, 17.553], [6.017, 2.78, 15.787], [4.574, 4.389, 21.444], [5.796, 6.18, 19.613], [9.823, 4.395, 21.443], [3.319, 7.888, 23.03], [3.153, 9.586, 19.63], [6.252, 1.025, 17.873], [9.827, 7.887, 21.445], [3.613, 2.965, 15.026], [3.316, 0.887, 23.027], [7.094, 0.89, 21.641], [1.619, 6.333, 17.714], [0.733, 9.637, 21.925], [5.984, 6.139, 21.929], [4.268, 7.942, 19.334], [9.482, 7.839, 19.331], [9.82, 0.894, 21.442], [1.848, 4.389, 21.64], [9.86, 9.641, 23.393], [9.858, 2.641, 23.394], [0.43, 6.119, 19.664], [9.861, 6.139, 23.4], [5.731, 9.669, 19.749], [4.247, 0.16, 14.585], [10.044, 4.26, 16.102], [4.524, 4.317, 19.349], [7.098, 4.39, 21.638], [8.676, 2.485, 16.302], [0.426, 2.665, 19.874], [3.518, 3.772, 17.637], [4.57, 0.888, 21.444], [7.42, 6.138, 23.457], [4.61, 9.64, 23.402], [0.532, 1.092, 18.012], [4.574, 0.91, 19.352], [8.565, 0.889, 23.026], [0.438, 9.711, 19.781], [4.61, 6.136, 23.398], [8.57, 7.888, 23.028], [1.853, 7.888, 21.638], [3.316, 4.386, 23.028], [7.417, 2.641, 23.455], [7.1, 7.887, 21.64], [5.98, 2.64, 21.928], [7.419, 9.637, 23.455], [9.676, 4.368, 19.345], [7.017, 9.747, 15.677], [5.981, 9.638, 21.929], [0.408, 8.006, 17.922], [8.384, 6.005, 19.651], [0.731, 2.639, 21.925], [6.121, 4.207, 17.893], [8.568, 4.389, 23.028], [1.845, 0.888, 21.638], [9.521, 0.854, 19.381], [0.733, 6.14, 21.928], [5.852, 6.244, 16.527], [4.686, 4.424, 16.042], [4.575, 7.894, 21.447], [4.607, 2.638, 23.397], [8.381, 9.654, 19.442], [6.952, 6.621, 13.609], [0.999, 10.166, 16.086], [9.214, 7.721, 14.908], [8.754, 6.597, 13.728], [8.463, 2.587, 18.973], [5.861, 9.184, 13.119], [7.169, 10.104, 13.94], [8.366, 2.567, 12.103], [10.219, 0.9, 16.112], [8.545, 9.458, 12.79], [2.355, 3.784, 12.121], [3.192, 2.658, 19.852], [4.87, 1.869, 14.531], [3.088, 0.888, 17.89], [0.685, 4.211, 17.914], [0.642, 2.485, 15.826], [7.921, 7.676, 17.867], [7.156, 5.984, 18.167], [4.063, 8.062, 14.662], [3.272, 5.95, 16.367], [7.166, 2.6, 17.395], [4.384, 7.398, 16.295], [8.631, 4.868, 17.46], [9.21, 4.968, 14.288], [6.579, 2.58, 11.969]]}, "run_times": ["melt and quench of 2 cells with the learned potential PET-MAD, 64 runs (170 atoms): 3,708 to 6,446 s each on 4 vCPUs (AMD EPYC).", "r²SCAN relaxation, 128 runs (170 atoms): 111 to 1,023 s each on 16 vCPUs (AMD EPYC, Intel Xeon).", "HSE06 single point, 4 runs (170 atoms): 633 to 946 s each on 16 vCPUs (AMD EPYC, Intel Xeon)."]}